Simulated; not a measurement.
{"series": "direct exchange between the top two layers, as the crystal changes (dopant: Al; face: (001)-2×1; cover: none)", "what_changes": "the crystal", "about": "These values are gathered from the members' own records, and the series may have further members that aren't given here. A pair of members is compared in the methods that have both. The methods disagree on it if two put it in opposite orders, each by more than any stated margin, and it's otherwise too close to tell if one is within that margin. Signs are counted likewise. A percentage is null where the mean size is within the margin. Agreement between methods doesn't show that they're right.", "quantities": [{"quantity": "the barrier from the lowest earlier minimum on the surface to the saddle, in eV", "methods_and_checks": ["Plane-wave PAW DFT on slabs in the DFT code, with no zero-point terms. A learned potential proposed the structures, r²SCAN+rVV10 converged them, and any other method is a single point on those. This sort of step hasn't been checked against measurements. Where 17 of our saddles' energies from the gas were set against experiments, mostly for small molecules on silicon and metals, r²SCAN+rVV10 was off by 0.38 eV on average (70% of their mean size), and too low in 16. On the same structures the error was 0.30 eV (55%) in rev-vdW-DF2, 0.28 eV (51%) in RPBE. RPBE has no dispersion term, so can put a state that dispersion binds, as it does a large adsorbed molecule, far too high. The methods' agreement is therefore also counted without it."], "members": [{"member": "Ge", "note": "Its own record lists a doubt. The program warned of one of its states in HSE06-D3(BJ).", "r²SCAN+rVV10": 1.38, "HSE06-D3(BJ)": 1.47, "rev-vdW-DF2": 0.88, "RPBE": 0.79}, {"member": "Si", "note": "Its own record lists a doubt.", "r²SCAN+rVV10": 1.52, "HSE06-D3(BJ)": 1.65, "rev-vdW-DF2": 1.27, "RPBE": 1.24}], "agreement": {"margin": 0.03, "all methods but RPBE": {"on_each_member's_sign": {"agree": 2, "disagree": 0}, "on_each_pair's_order": {"agree": 1, "disagree": 0}}, "all methods": {"on_each_member's_sign": {"agree": 2, "disagree": 0}, "on_each_pair's_order": {"agree": 1, "disagree": 0}}, "HSE06-D3(BJ) against r²SCAN+rVV10": {"on_each_member's_sign": {"agree": 2, "disagree": 0}, "on_each_pair's_order": {"agree": 1, "disagree": 0}, "mean_difference": 0.11, "mean_absolute_difference_as_percent_of_the_mean_size": 7.6, "mean_absolute_difference_in_changes_between_members_as_percent_of_their_mean_size": 28.6}, "rev-vdW-DF2 against r²SCAN+rVV10": {"on_each_member's_sign": {"agree": 2, "disagree": 0}, "on_each_pair's_order": {"agree": 1, "disagree": 0}, "mean_difference": -0.375, "mean_absolute_difference_as_percent_of_the_mean_size": 25.9, "mean_absolute_difference_in_changes_between_members_as_percent_of_their_mean_size": 178.6}, "RPBE against r²SCAN+rVV10": {"on_each_member's_sign": {"agree": 2, "disagree": 0}, "on_each_pair's_order": {"agree": 1, "disagree": 0}, "mean_difference": -0.435, "mean_absolute_difference_as_percent_of_the_mean_size": 30.0, "mean_absolute_difference_in_changes_between_members_as_percent_of_their_mean_size": 221.4}}}, {"quantity": "the largest rise on the whole way from the reactants to the products, any desorption included, in eV", "methods_and_checks": ["Plane-wave PAW DFT on slabs in the DFT code, with no zero-point terms. A learned potential proposed the structures, r²SCAN+rVV10 converged them, and any other method is a single point on those. This sort of step hasn't been checked against measurements. Where 17 of our saddles' energies from the gas were set against experiments, mostly for small molecules on silicon and metals, r²SCAN+rVV10 was off by 0.38 eV on average (70% of their mean size), and too low in 16. On the same structures the error was 0.30 eV (55%) in rev-vdW-DF2, 0.28 eV (51%) in RPBE. RPBE has no dispersion term, so can put a state that dispersion binds, as it does a large adsorbed molecule, far too high. The methods' agreement is therefore also counted without it."], "members": [{"member": "Ge", "note": "Its own record lists a doubt. The program warned of one of its states in HSE06-D3(BJ).", "r²SCAN+rVV10": 1.38, "HSE06-D3(BJ)": 1.47, "rev-vdW-DF2": 0.88, "RPBE": 0.79}, {"member": "Si", "note": "Its own record lists a doubt.", "r²SCAN+rVV10": 1.52, "HSE06-D3(BJ)": 1.65, "rev-vdW-DF2": 1.27, "RPBE": 1.24}], "agreement": {"margin": 0.03, "all methods but RPBE": {"on_each_member's_sign": {"agree": 2, "disagree": 0}, "on_each_pair's_order": {"agree": 1, "disagree": 0}}, "all methods": {"on_each_member's_sign": {"agree": 2, "disagree": 0}, "on_each_pair's_order": {"agree": 1, "disagree": 0}}, "HSE06-D3(BJ) against r²SCAN+rVV10": {"on_each_member's_sign": {"agree": 2, "disagree": 0}, "on_each_pair's_order": {"agree": 1, "disagree": 0}, "mean_difference": 0.11, "mean_absolute_difference_as_percent_of_the_mean_size": 7.6, "mean_absolute_difference_in_changes_between_members_as_percent_of_their_mean_size": 28.6}, "rev-vdW-DF2 against r²SCAN+rVV10": {"on_each_member's_sign": {"agree": 2, "disagree": 0}, "on_each_pair's_order": {"agree": 1, "disagree": 0}, "mean_difference": -0.375, "mean_absolute_difference_as_percent_of_the_mean_size": 25.9, "mean_absolute_difference_in_changes_between_members_as_percent_of_their_mean_size": 178.6}, "RPBE against r²SCAN+rVV10": {"on_each_member's_sign": {"agree": 2, "disagree": 0}, "on_each_pair's_order": {"agree": 1, "disagree": 0}, "mean_difference": -0.435, "mean_absolute_difference_as_percent_of_the_mean_size": 30.0, "mean_absolute_difference_in_changes_between_members_as_percent_of_their_mean_size": 221.4}}}, {"quantity": "the reaction energy, in eV", "methods_and_checks": ["Plane-wave PAW DFT on slabs in the DFT code, with no zero-point terms. A learned potential proposed the structures, r²SCAN+rVV10 converged them, and any other method is a single point on those. This sort of step hasn't been checked against measurements. Where 17 of our saddles' energies from the gas were set against experiments, mostly for small molecules on silicon and metals, r²SCAN+rVV10 was off by 0.38 eV on average (70% of their mean size), and too low in 16. On the same structures the error was 0.30 eV (55%) in rev-vdW-DF2, 0.28 eV (51%) in RPBE. RPBE has no dispersion term, so can put a state that dispersion binds, as it does a large adsorbed molecule, far too high. The methods' agreement is therefore also counted without it."], "members": [{"member": "Ge", "note": "Its own record lists a doubt.", "r²SCAN+rVV10": -0.38, "HSE06-D3(BJ)": -0.37, "rev-vdW-DF2": -0.32, "RPBE": -0.33}, {"member": "Si", "note": "Its own record lists a doubt.", "r²SCAN+rVV10": -0.58, "HSE06-D3(BJ)": -0.59, "rev-vdW-DF2": -0.51, "RPBE": -0.5}], "agreement": {"margin": 0.03, "all methods but RPBE": {"on_each_member's_sign": {"agree": 2, "disagree": 0}, "on_each_pair's_order": {"agree": 1, "disagree": 0}}, "all methods": {"on_each_member's_sign": {"agree": 2, "disagree": 0}, "on_each_pair's_order": {"agree": 1, "disagree": 0}}, "HSE06-D3(BJ) against r²SCAN+rVV10": {"on_each_member's_sign": {"agree": 2, "disagree": 0}, "on_each_pair's_order": {"agree": 1, "disagree": 0}, "mean_difference": 0.0, "mean_absolute_difference_as_percent_of_the_mean_size": 2.1, "mean_absolute_difference_in_changes_between_members_as_percent_of_their_mean_size": 10.0}, "rev-vdW-DF2 against r²SCAN+rVV10": {"on_each_member's_sign": {"agree": 2, "disagree": 0}, "on_each_pair's_order": {"agree": 1, "disagree": 0}, "mean_difference": 0.065, "mean_absolute_difference_as_percent_of_the_mean_size": 13.5, "mean_absolute_difference_in_changes_between_members_as_percent_of_their_mean_size": 5.0}, "RPBE against r²SCAN+rVV10": {"on_each_member's_sign": {"agree": 2, "disagree": 0}, "on_each_pair's_order": {"agree": 1, "disagree": 0}, "mean_difference": 0.065, "mean_absolute_difference_as_percent_of_the_mean_size": 13.5, "mean_absolute_difference_in_changes_between_members_as_percent_of_their_mean_size": 15.0}}}]}